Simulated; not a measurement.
{"formula": "Ti6CN", "space_group": "P-31c", "property": "relaxed structure and formation energy", "method": {"name": "r²SCAN", "program": "dft", "known_error": "On alloys and other crystals with few anions or none in our tests, it missed measured formation enthalpies by 0.05 eV per atom and volumes by 1.5% on average. Its competing phases and elements may have used one too. Put on one zero, their energies agreed within 0.13 meV per atom in nine of ten, but about one magnetic run in fifty ended in another state."}, "notes": ["A learned potential took the relaxation's first steps, and DFT finished it. No distortion of lower symmetry was looked for, except any that an order of spins or orbitals brings, so the crystal may be unstable against one.", "The hull is built from a list of measured and predicted phases of these elements, in the same method. Most of those were relaxed by a learned potential and then loosely by DFT, which in a few left the potential's cell as it was.", "In our tests the cohesive energies of 22 transition metals missed by 0.4 eV per atom on average, and a compound carries its elements' errors in proportion.", "The states at the Fermi level are averaged over about 0.1 eV.", "The formation energy is relative to ω-Ti (lower in r²SCAN than its usual form), graphite and N₂ molecules.", "Our list of phases has no other structure of this formula, so none was compared."], "structure": {"cell": {"a": 5.178, "c": 9.72}, "sites": [["Ti", "12i", 0.0103, 0.3317, 0.1235], ["C", "2c", "1/3", "2/3", 0.25], ["N", "2b", 0, 0, 0]], "relaxed_in": "r²SCAN", "before_relaxation": {"source": "a calculated one from the Alexandria database", "space_group": "P-31c", "cell": {"a": 5.187, "c": 9.76}, "sites": [["Ti", "12i", 0.0094, 0.3321, 0.1235], ["C", "2c", "1/3", "2/3", 0.25], ["N", "2b", 0, 0, 0]]}}, "values": {"formation_energy_eV_per_atom": -0.775, "energy_above_hull_meV_per_atom": 58, "cohesive_energy_eV_per_atom": 5.84, "band_gap_eV": 0.0, "states_at_fermi_level_per_eV_per_atom": 0.75, "unenhanced_sommerfeld_coefficient_mJ_per_K2_per_mol_of_atoms": 1.77, "density_g_per_cm3": 4.61, "volume_Å3_per_atom": 14.1, "magnetic_order": "none", "dimensions_of_bonding": 3, "is_polar": false, "nearest_neighbours_Å": {"Ti–N": 2.07, "Ti–C": 2.1}, "neighbours": {"Ti": "1 N at 2.07 Å, 1 C at 2.10 Å (N–Ti–C 135°) and 12 Ti at 2.93 to 3.09 Å", "C": "6 Ti at 2.10 Å [CTi₆ octahedron]", "N": "6 Ti at 2.07 Å [NTi₆ octahedron]"}, "lowest_mixture_of_other_formulas": [{"formula": "Ti6CN2", "space_group": "P4_2/mnm", "share_of_atoms": 0.562, "formation_energy_eV_per_atom": -1.229, "structure_is_from": "Alexandria"}, {"formula": "Ti", "share_of_atoms": 0.281}, {"formula": "Ti3C2", "space_group": "Fddd", "share_of_atoms": 0.156, "formation_energy_eV_per_atom": -0.903, "structure_is_from": "Alexandria"}], "energy_above_that_mixture_meV_per_atom": 58}, "notes_on_the_results": {"notes": ["The relaxed crystal is itself among the listed phases, one from Alexandria.", "No lower state came from starting with parallel or opposed spins."]}, "run_times": {"relaxation_and_ground_state": ["The learned potential PET-MAD, first guess at the structure, which DFT may not use (16 atoms): 11 s on 4 vCPUs (AMD EPYC).", "r²SCAN single point, 2 runs (16 atoms): 10 s (196 k-points, light settings) and 19 s (48 k-points, spin-polarised) on 4 vCPUs (AMD EPYC).", "r²SCAN single point, 9 runs (16 atoms): from 8 s to 26 s (both of those: 196 k-points, spin-polarised, light settings) on 16 vCPUs, summing to 1.9 min.", "r²SCAN relaxation (16 atoms, 196 k-points, 6 steps): 10 s on 16 vCPUs (AMD EPYC).", "r²SCAN single point with band energies (16 atoms, 256 k-points, bands at 144 k-points): 13 s on 16 vCPUs (AMD EPYC).", "Together these used 39 vCPU-minutes."]}}